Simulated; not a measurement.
{"formula": "YAl3", "space_group": "P6_3/mmc", "property": "relaxed structure and ground state", "method": {"name": "r²SCANh", "program": "dft", "in_general": "The crystal is relaxed with density functional theory in a plane-wave PAW code, using r²SCANh, a hybrid of r²SCAN with a tenth of exact exchange, with spin. DFT starts from a learned potential's guess (PET-MAD or PET-OMat) where that lies near the starting structure, and from the starting structure too where the guess goes far. A few collinear magnetic orders are tried wherever a moment survives, and the relaxation keeps the starting symmetry unless such an order lowers it. All this is at 0 K, for perfectly ordered crystals, without zero-point energy, spin–orbit coupling, a Hubbard U or long-range dispersion forces. Here r²SCAN relaxes each crystal first and searches its magnetic orders. r²SCANh then relaxes it again on a coarser k-mesh, and its energy is corrected to the usual mesh by the change that r²SCAN shows between the two. That leaves an error of about 2 meV per atom in an insulator, and up to 20 in a metal. Where both functionals give a crystal no moments and a gap of over 0.15 eV, and r²SCAN shows that the coarser mesh displaces its structure, that is corrected in the same way."}, "notes": ["r²SCANh began from r²SCAN's result, and ran on a coarser k-mesh. Its energy is corrected to the usual mesh by the change that r²SCAN shows between the two, which in a metal leaves it uncertain by 5 to 20 meV per atom."], "values": {"volume_Å3_per_atom": 19.62, "density_g_per_cm3": 3.59, "formation_energy_eV_per_atom": -0.483, "band_gap_eV": 0.0, "magnetic_order": "none"}, "structure": {"cell": {"a": 6.263, "c": 4.62}, "sites": [["Y", "2c", "1/3", "2/3", 0.25], ["Al", "6h", 0.8556, 0.7112, 0.25]], "relaxed_in": "r²SCANh", "starting_structure": "a calculated one from the Materials Project", "before_relaxation": {"space_group": "P6_3/mmc", "cell": {"a": 6.266, "c": 4.595}, "sites": [["Y", "2c", "1/3", "2/3", 0.25], ["Al", "6h", 0.8548, 0.7096, 0.25]]}}, "notes_on_the_results": {"notes": ["Relaxed YAl₃: space group P6_3/mmc, 8 atoms in the primitive cell, 19.62 Å³ per atom, 3.59 g/cm³", "Neighbours: Y has 12 Al (6 at 3.09 and 6 at 3.14 Å) [anticuboctahedron]. Al has 6 Al (2 at 2.71 and 4 at 2.79 Å) and 4 Y (2 at 3.09 and 2 at 3.14 Å).", "Formation energy: −0.483 eV per atom, from hcp Y (space group P6_3/mmc, ferromagnetic in the lowest state that our search found in r²SCANh, unlike the real metal; the moments lower it by about 75 meV per atom) and fcc Al (space group Fm-3m).", "Magnetism: no moments.", "r²SCAN had relaxed the crystal to 19.63 Å³ per atom.", "Band gap (r²SCANh): none, so it is a metal."]}, "run_times": {"this_calculation": ["r²SCAN single point, 6 runs (8 atoms): from 3 s (96 k-points) to 5 s (704 k-points) on 4 vCPUs, summing to 26 s.", "r²SCAN relaxation, 2 runs (8 atoms): 7 s (288 k-points, 4 steps) and 8 s (704 k-points, 5 steps) on 4 vCPUs.", "r²SCANh relaxation (8 atoms, 96 k-points, 4 steps): 68 s on 16 vCPUs (Intel Xeon).", "Together these used 21 vCPU-minutes."]}}